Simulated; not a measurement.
{"formula": "WPd2Au", "space_group": "R-3m", "property": "Mössbauer parameters", "of": {"nucleus": "197Au"}, "method": {"name": "r²SCAN", "program": "dft", "known_error": "Those of linear gold(I) were 11 to 38% too small, and those of square-planar gold(III) up to 1.9 mm/s off, most of all where the measured one is near zero."}, "notes": ["Spin–orbit coupling is left out, which can move the gradients at and beside W and Au. In our tests it moved some heavy elements' by next to nothing, and Bi's in Bi₂Se₃ by over half."], "structure": {"cell": {"a": 2.805, "c": 27.687}, "sites": [["W", "3a", 0, 0, 0], ["Pd", "6c", 0, 0, 0.2539], ["Au", "3b", 0, 0, 0.5]], "relaxed_in": "r²SCAN", "starting_structure": "a calculated one from the Alexandria database"}, "values": {"sites": {"Au": {"isomer_shift_mm_per_s": null, "quadrupole_splitting_mm_per_s": 1.41, "Vzz_1e21_V_per_m2": 13.3, "asymmetry": 0, "Vzz_axis": "along c"}}}, "ground_state": {"method": "r²SCAN", "program": "dft", "energy_above_hull_meV_per_atom": 88, "magnetic_order": "none"}, "notes_on_the_results": {"notes": ["The parameters are for atoms at rest. Velocities are for the γ ray of 77.3 keV. The splitting has the sign of eQVzz, for the ground level's tabulated quadrupole moment Q of +547 mb (Stone, IAEA, INDC(NDS)-0833, 2021).", "At Au the isomer shift comes out as +0.68 mm/s.", "By Löwdin's projections in the DFT code, Au's d orbitals hold 9.73 electrons, and dxy + dx²−y² − (dxz + dyz)/2 − dz² is −0.01, with z along the axis of Vzz. These counts move charge from anions to cations, so they compare only between sites with like neighbours, and to about 0.03 electron. A positive imbalance makes Vzz more positive, but uneven p orbitals, which aren't counted, often outweigh it.", "The isomer shift is against a source in Pt, from the density at the nucleus by a straight line that is fitted to the measured shifts of 12 sites. It misses those by nearly a fifth of their range, so the shift isn't given as a value."]}, "run_times": {"this_property": ["r²SCAN single point with electric field gradients (4 atoms, 16,000 k-points): 5.3 min on 4 vCPUs (Intel Xeon).", "r²SCAN single point with electric field gradients on a coarser k-mesh as a check (4 atoms, 6,912 k-points): 89 s on 4 vCPUs (Intel Xeon).", "r²SCAN single point (4 atoms, 3,456 k-points): 47 s on 4 vCPUs (Intel Xeon).", "Together these used 30 vCPU-minutes."]}}